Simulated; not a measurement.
{"formula": "V(SO4)2", "space_group": "P1", "property": "surface energy and band edges", "of": {"face": "(1 -1 0)", "terminations": ["O, with S at 0.12 Å and O at 0.21 Å beneath it as cut", "O, with 2 O at 0.46 Å beneath it as cut"]}, "method": {"name": "r²SCAN+U (U = 1 eV on V) on a slab", "program": "dft"}, "notes": ["The cut parts a slightly buckled plane of atoms, and a face that ends in the whole plane can have very different values.", "The cut breaks 3.2 S–O (1.48 to 1.52 Å) and 3.2 V–O (1.86 to 2.00 Å) bonds per nm², for the two new faces together.", "The slab's two sides differ, so its energy and stress are their means, and any pair of numbers is in the order of the terminations.", "With a U, the d or f electrons at a face may have several states, and no other was sought.", "The slab is bare and stoichiometric. A learned potential (PET-OMat) chose its cut.", "The remaining notes are on the crystal's structure and ground state.", "r²SCAN+U can choose the wrong magnetic order, or give one to a crystal that really has none.", "A U can give moments to a compound with one d electron that really has none, as it does the metal SrVO₃, and VO₂, whose ions really pair.", "With a U, an order of the d orbitals can distort a crystal far more than it really does."], "caution": "Some of these results are doubtful; see the notes after them.", "structure": {"cell": {"a": 8.161, "b": 8.216, "c": 8.699, "alpha": 117.21, "beta": 90.6, "gamma": 119.67}, "sites": [["V", "1a", 0, 0, 0], ["V", "1a", 0.1926, 0.4248, 0.6232], ["V", "1a", 0.4939, 0.9918, 0.4883], ["S", "1a", 0.1074, 0.4914, 0.3037], ["S", "1a", 0.3066, 0.2103, 0.8011], ["S", "1a", 0.3687, 0.1959, 0.3062], ["S", "1a", 0.5879, 0.9146, 0.8116], ["S", "1a", 0.8207, 0.9457, 0.3181], ["S", "1a", 0.8854, 0.5031, 0.818], ["O", "1a", 0.0828, 0.5624, 0.7806], ["O", "1a", 0.1383, 0.3233, 0.1671], ["O", "1a", 0.1564, 0.055, 0.8521], ["O", "1a", 0.1916, 0.0081, 0.1381], ["O", "1a", 0.1973, 0.2925, 0.7522], ["O", "1a", 0.2001, 0.5433, 0.4879], ["O", "1a", 0.2446, 0.7014, 0.3137], ["O", "1a", 0.2897, 0.2608, 0.4588], ["O", "1a", 0.322, 0.0609, 0.6314], ["O", "1a", 0.4491, 0.0789, 0.3386], ["O", "1a", 0.474, 0.6772, 0.7536], ["O", "1a", 0.4859, 0.3873, 0.9435], ["O", "1a", 0.5126, 0.37, 0.2885], ["O", "1a", 0.5255, 0.0385, 0.9382], ["O", "1a", 0.5589, 0.9151, 0.6351], ["O", "1a", 0.6109, 0.8628, 0.3151], ["O", "1a", 0.722, 0.3041, 0.6504], ["O", "1a", 0.8004, 0.0025, 0.8658], ["O", "1a", 0.8334, 0.9501, 0.1457], ["O", "1a", 0.8674, 0.6859, 0.8388], ["O", "1a", 0.8847, 0.484, 0.9718], ["O", "1a", 0.8868, 0.8229, 0.3344], ["O", "1a", 0.9074, 0.4221, 0.2791], ["O", "1a", 0.9323, 0.184, 0.469]], "relaxed_in": "r²SCAN+U (U = 1 eV on V)", "starting_structure": "a calculated one from the Materials Project", "slab": {"atoms": 99, "thickness_A": 20.3, "surface_cell": {"a": 8.23, "b": 8.7, "gamma": 62.2}}}, "values": {"mean_surface_energy_J_per_m2": null, "ionisation_energy_eV": null, "electron_affinity_eV": null}, "ground_state": {"method": "r²SCAN+U", "program": "dft", "energy_above_hull_meV_per_atom": 18, "magnetic_order": "ferromagnetic", "kind_of_order_is_decided_in_this_method": false}, "notes_on_the_results": {"notes": ["As cut, the slab has an electric field inside, from a polar cut or from charge that passes between its sides, and it wasn't relaxed. Another termination of this face needn't have one. Such a field tilts a slab's levels, and makes its energy depend on its thickness. So its figures are unreliable, and none is given as a value.", "The remaining notes are on the crystal's structure and ground state.", "The crystal's relaxation began in space group R3 with 33 atoms in the primitive cell, and didn't keep that symmetry.", "The crystal lies 18 meV per atom above another structure of this formula, one from the Materials Project in space group Pbca.", "The magnetic order is undecided, since the lowest states are too close to rank with confidence.", "The gap depends on the order: in r²SCAN+U and on the same k-points, another state, with opposed spins and no net moment, has a gap that is 0.11 eV wider."], "on_the_method": {"known_error": "None applies, since it gives no value."}}, "run_times": {"this_property": ["The learned potential PET-OMat, first guess at the structure, which DFT may not use (33 atoms): 24 s on 4 vCPUs (AMD EPYC).", "The learned potential PET-OMat, screening and relaxations of candidate slabs, 6 runs: from 2.9 min (at most 96 atoms, 1 face) to 22 min (at most 200 atoms, 6 faces) on 16 vCPUs, summing to 42 min.", "r²SCAN+U single point, 28 runs (spin-polarised): from 48 s (33 atoms, 80 k-points) to 24 min (99 atoms, 49 k-points, cell with vacuum) on 16 vCPUs (AMD EPYC), summing to 3.6 h.", "r²SCAN+U relaxation in a fixed cell, 10 runs (spin-polarised): from 1.7 min (33 atoms, 80 k-points, 7 steps) to 16 min (66 atoms, 25 k-points, cell with vacuum, 5 steps) on 16 vCPUs (AMD EPYC), summing to 51 min.", "r²SCAN+U single point with band energies, 2 runs (33 atoms, bands at 1 k-point, spin-polarised): 22 s (3×3×3 k-mesh) and 31 s (48 k-points) on 16 vCPUs (AMD EPYC).", "HSE06 single point with band energies (33 atoms, 3×3×3 k-mesh, bands at 5 k-points, spin-polarised): 73 s on 32 vCPUs (AMD EPYC).", "Together these used 83 vCPU-hours.", "These runs were for 8 cuts of its faces together."]}}